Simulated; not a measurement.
{"step": "cyclo[CH2CH2CHCHCH]* → CpH* + H*", "abbreviations": {"CpH": "cyclopentadiene, C5H6"}, "face": "Pt(111)", "about": "Part of a network of reactions for the thermal atomic layer deposition of Pt on itself. The slab was cut from the crystal at rev-vdW-DF2's lattice (a = 3.954 Å), and is 6.8 Å thick, with its lowest 50% of atoms held. In rev-vdW-DF2's tests of this slab with Cl, CO and an adatom, a finer k-mesh than the energies' moved an energy of adsorption by up to 0.02 eV (1.5%), a wider cell (where the site was the same) by 0.03 eV (1.7%), and more held layers by 0.04 eV (2.7%), where the percentages are of those energies' mean size.", "method": "Plane-wave PAW DFT in our DFT code. rev-vdW-DF2 made the structures and vibrations, from starts that learned potentials proposed, and r²SCAN+rVV10, optB88-vdW and RPBE are single points on those structures. optB88-vdW is close kin to rev-vdW-DF2, so their agreement shows little, and RPBE has no dispersion, so it binds large fragments too weakly. A star marks what is adsorbed. Each fragment is alone in its cell on a clean face, where a film that grows is crowded and rough. Energies are electronic, with no zero-point energy unless they say so. The slab is Pt76, with its lowest 38 atoms held, in a cell of 1.29 nm² by 25 Å, with a dipole correction. Its k-mesh is 2×2 shifted for structures and 3×3 shifted for energies, which are extrapolated from a Gaussian smearing of 0.2 eV. Each energy had a search for lower electronic states. rev-vdW-DF2's also tested for a magnet, and the other methods have spin only where it found one. Wavenumbers are with the slab held still, so by the reduced mass the stretch of a bond to one of its atoms is too low, by up to about half where that atom is much the lighter. Reactants and products are each at their lowest found, and apart, from runs that aren't among those timed here. Atoms count as bonded within 1.22 times the sum of their covalent radii plus 0.1 Å, and hollows of different stacking aren't told apart.", "search": "The learned potential PET-MAD began 18 scans and 40 guesses with the bonds half made, and refined the lowest, which it also tried at 24 other places. Another learned potential climbed from 32 copies of the lowest tops. DFT tried 4 of the lowest paths, and a lower one may exist. Moves between sites and conformers are taken to be faster than the step. One calculator jumped between all these structures, which is the likely cause of any warning on its trajectory's energy.", "known_errors": ["Against 15 barriers of small molecules on Ru, Rh, Ir and NiAl, derived from measurements (three are those of functionals that match molecular beams, one of them RPBE), the mean absolute error was 0.41 eV (46% of the mean size) in rev-vdW-DF2, 0.50 (55%) in r²SCAN+rVV10, 0.35 (39%) in optB88-vdW and 0.16 (18%) in RPBE. On average rev-vdW-DF2 put the 7 from the gas 0.56 eV (77%) too low, the 5 splittings on the surface 0.29 eV (31%) too low and the 3 recombinations 0.28 eV (22%) too high. In rev-vdW-DF2, 29 differences between them of over 0.2 eV (0.87 on average) were 58% off, and 86% had the right sign. So rev-vdW-DF2 missed our pass mark (0.2 eV and 25%, with differences under 50% off and 85% right in sign). RPBE met it. Trends between faces are barely tested. No measured case had a halogen, a precursor or a large ligand, or was on Mo or a silicide.", "A random 162 steps were searched again on PET-MAD alone, about three times as hard and from another seed. In rev-vdW-DF2 its top was over 0.1 eV lower (about 14% of a typical barrier) in 24, and that much higher in 11. Only 10 of the lower ones were converged saddles that lead to the products, and those were at most 0.5 eV lower.", "As a test of the program alone, VASP made r²SCAN+rVV10 single points on the same structures for 1099 steps of smaller fragments without spin. Its barriers differed from our DFT code's by a mean 0.004 eV (0.6% of their mean size), and by at most 0.03."], "outcome": "The top is a saddle that was converged on DFT's forces, with a negative curvature along its mode. DFT relaxations from its two sides gave the structures before and after it. Those could stop at 0.05 eV/Å, so either may be a shelf and no true minimum.", "top_above_the_reactants_eV": {"rev-vdW-DF2": 0.69, "r²SCAN+rVV10": 0.66, "optB88-vdW": 0.81, "RPBE": 0.89, "range": "0.23 eV, 30% of their mean size (0.15 eV without RPBE)"}, "reaction_energy_eV": {"rev-vdW-DF2": -0.23, "r²SCAN+rVV10": -0.38, "optB88-vdW": -0.1, "RPBE": 0.01, "range": "0.39 eV, 217% of their mean size (0.28 eV without RPBE)", "signs": "too near zero to tell"}, "rates": {"about": "By transition-state theory, at kT/h over the highest in free energy of the top and the two sides, with no tunnelling, diffusion or count of equivalent paths. Where two fragments meet, a constant is per site, and is to be multiplied by both coverages. The adsorbate's atoms vibrate harmonically on a rigid slab, with imaginary modes and those under 50 cm⁻¹ raised to that, which understates the entropy of what is loosely bound.", "°C": [200, 300, 400], "forward": {"rev-vdW-DF2_zero_point_change_to_the_top_eV": -0.18, "rev-vdW-DF2_prefactor_over_the_top_at_300_°C_per_s": "3.3e+12", "log10_rate_constant_per_s": {"rev-vdW-DF2": [7.0, 8.0, 8.8], "r²SCAN+rVV10": [7.3, 8.3, 9.0], "optB88-vdW": [5.8, 7.0, 7.9], "RPBE": [5.0, 6.3, 7.3], "range": [2.3, 2.0, 1.7], "range_without_RPBE": [1.5, 1.3, 1.1]}}, "backward": {"rev-vdW-DF2_zero_point_change_to_the_top_eV": -0.03, "rev-vdW-DF2_prefactor_over_the_top_at_300_°C_per_s": "9.0e+12", "log10_rate_constant_per_s": {"rev-vdW-DF2": [3.4, 5.1, 6.3], "r²SCAN+rVV10": [2.2, 4.1, 5.4], "optB88-vdW": [3.5, 5.2, 6.4], "RPBE": [3.9, 5.5, 6.6], "range": [1.7, 1.4, 1.2], "range_without_RPBE": [1.3, 1.1, 1.0]}}}, "in_rev-vdW-DF2": {"apart": {"cyclo[CH2CH2CHCHCH]*": "C to 1 Pt (×3)", "CpH*": "C to 1 Pt (×4)", "H*": "H to 3 Pt"}, "along_the_path": {"before": {"eV_against_the_top_on_the_structures_mesh": -0.67, "parting_C5–H6_Å": 1.1, "bonded": "C to 1 Pt (×3)"}, "top": {"eV_against_the_top_on_the_structures_mesh": 0.0, "parting_C5–H6_Å": 1.41, "bonded": "C to 1 Pt (×4); H to 2 Pt"}, "after": {"eV_against_the_top_on_the_structures_mesh": -0.81, "parting_C5–H6_Å": 3.3, "bonded": "C to 1 Pt (×4); H to 3 Pt"}}, "at_the_top": {"bonds_to_the_slab_Å": {"C1–Pt(s)": [2.11], "C3–Pt(s)": [2.15], "C5–Pt(s)": [2.42], "H6–Pt(s)": [1.89, 1.95], "C11–Pt(s)": [2.11]}, "own_bonds_Å": {"C1–C3": 1.49, "C3–C5": 1.47, "C5–C8": 1.53, "C1–C11": 1.51, "C8–C11": 1.53}, "bader_charge_e": 0.2, "bader_charges_e": {"C1": -0.05, "C3": -0.06, "C5": -0.07, "C8": 0.05, "C11": -0.04}, "work_function_eV": {"clean": 5.95, "with_it": 4.88}, "d_band_centre_of_the_bonded_atoms_when_clean_eV": -2.18, "largest_move_of_a_slab_atom_Å": 0.23, "wavenumbers_cm-1": "810i 119 153 178 275 335 418 502 611 652 727 779 828 849 876 903 912 939 942 983 1014 1030 1103 1166 1193 1218 1236 1292 1311 1407 2874 2976 3013 3018 3060 3071", "structure_Å": "C1 0.00 0.00 2.05; H2 0.45 0.80 2.66; C3 -1.47 -0.20 2.16; H4 -2.13 0.60 2.50; C5 -1.75 -1.61 2.47; H6 -1.97 -2.42 1.34; H7 -2.68 -1.85 2.99; C8 -0.43 -2.23 2.89; H9 -0.35 -3.31 2.72; H10 -0.31 -2.03 3.98; C11 0.60 -1.38 2.13; H12 1.62 -1.43 2.52; Pt(s) 0.29 0.75 0.09; Pt(s) -2.07 -0.84 0.19; Pt(s) -1.67 -3.72 0.01; Pt(s) 0.68 -2.02 0.12"}}, "run_times": ["a search for a fragment's poses with the learned potential PET-MAD (88 atoms): 678 s on 16 vCPUs (AMD EPYC).", "a search for a step's saddles with the learned potential PET-MAD (88 atoms): 676 s on 16 vCPUs (Intel Xeon).", "rev-vdW-DF2 search for a saddle and its ends in our DFT code, with the learned potential PET-MAD choosing the steps, 2 runs (88 atoms): 744 to 1,377 s each on 16 vCPUs (AMD EPYC, Intel Xeon).", "rev-vdW-DF2 relaxation of a slab in our DFT code (76 atoms): 85 s on 16 vCPUs (Intel Xeon).", "rev-vdW-DF2 single point on a slab in our DFT code, with a search for lower electronic states, 3 runs (76 to 88 atoms): 26 to 705 s each on 16 vCPUs (AMD EPYC).", "r²SCAN+rVV10 single point on a slab in our DFT code, with a search for lower electronic states, 2 runs (76 to 88 atoms): 201 to 358 s each on 16 vCPUs (AMD EPYC).", "optB88-vdW single point on a slab in our DFT code, with a search for lower electronic states, 2 runs (76 to 88 atoms): 106 s each on 16 vCPUs (AMD EPYC, Intel Xeon).", "RPBE single point on a slab in our DFT code, with a search for lower electronic states, 2 runs (76 to 88 atoms): 71 to 88 s each on 16 vCPUs (Intel Xeon).", "searches for saddles and their ends with a learned potential, and not DFT (88 atoms): 15 s on one shared H100.", "rev-vdW-DF2 force constants of an adsorbate by finite differences in our DFT code, 2 runs (88 atoms): 945 to 1,135 s each on 16 vCPUs (AMD EPYC)."]}